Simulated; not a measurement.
{"material": "amorphous Ge₄₂As₁₇Sb₁₀Te₃₁", "nominal_atomic_percent": {"As": 17.0, "Ge": 42.0, "Sb": 10.0, "Te": 31.0}, "how_its_cells_were_made": "A learned potential (a NEP) cooled 6 melts of about 100 atoms (starting temperature 1200 K) at 0.7 K/ps, under 0.3 GPa, and another, PET-MAD, annealed them. VASP, in r²SCAN+rVV10 without spin, then relaxed each glass's atoms and volume at 0 K. The melts were cooled under a load, which was chosen to bring six trial glasses near their measured densities. So fast a quench leaves more disorder than a real glass has, and the composition may really crystallise or unmix.", "cell": "Number 3 of 6. One cell's values scatter about the glass's.", "atoms_in_the_cell": {"As": 16, "Ge": 41, "Sb": 10, "Te": 30}, "structure": {"method": "A learned potential's quench, last relaxed in r²SCAN+rVV10 by our DFT code.", "cubic_cell_side_angstrom": 14.122, "positions_angstrom": {"As": [[0.43, 6.56, 12.99], [6.75, 7.83, 11.09], [2.24, 8.01, 1.74], [4.15, 8.65, 3.13], [11.79, 5.43, 6.05], [2.6, 0.39, 5.96], [1.59, 12.87, 11.86], [10.29, 13.53, 8.92], [4.13, 2.64, 3.87], [8.23, 9.23, 12.43], [13.41, 1.5, 10.54], [0.21, 0.12, 8.72], [13.08, 10.79, 10.26], [13.99, 1.33, 0.31], [4.02, 0.75, 9.54], [8.91, 10.41, 10.39]], "Ge": [[4.16, 1.79, 7.32], [11.02, 10.3, 3.62], [7.69, 5.96, 9.74], [3.36, 4.87, 3.24], [1.82, 12.03, 0.04], [5.14, 8.86, 9.33], [6.44, 3.01, 3.02], [13.53, 6.93, 9.1], [14.09, 5.93, 6.92], [1.47, 14.01, 1.58], [10.06, 12.48, 11.25], [12.51, 12.55, 8.64], [13.61, 5.41, 11.03], [5.3, 6.08, 12.17], [0.52, 1.58, 6.73], [12.4, 11.96, 2.32], [1.79, 8.37, 11.91], [0.66, 8.94, 9.72], [0.7, 3.48, 10.11], [6.83, 5.37, 2.07], [8.8, 2.46, 0.01], [10.45, 5.9, 1.37], [8.55, 12.72, 1.31], [11.08, 9.33, 10.48], [12.37, 3.81, 4.04], [0.84, 8.81, 3.63], [1.01, 3.81, 7.69], [6.54, 1.7, 6.67], [6.88, 0.76, 1.88], [1.33, 3.2, 0.97], [1.06, 1.08, 12.27], [7.9, 8.67, 2.9], [6.8, 13.65, 5.64], [10.12, 5.65, 9.67], [11.26, 7.64, 8.79], [3.18, 1.74, 1.78], [6.24, 13.59, 9.76], [1.55, 7.56, 5.72], [9.73, 11.75, 7.07], [6.55, 11.04, 12.74], [2.04, 4.72, 13.31]], "Sb": [[5.93, 8.05, 1.25], [2.92, 2.92, 11.5], [3.24, 9.74, 13.87], [8.38, 9.03, 7.18], [2.67, 12.99, 8.26], [11.15, 5.04, 12.05], [11.02, 8.13, 6.2], [4.07, 6.71, 5.01], [12.95, 12.56, 12.31], [0.17, 13.22, 3.76]], "Te": [[10.74, 3.26, 1.99], [7.78, 3.41, 5.21], [6.92, 9.9, 4.96], [5.69, 11.22, 1.07], [6.26, 4.02, 10.74], [12.59, 8.19, 2.81], [10.84, 3.84, 7.92], [13.62, 10.66, 0.26], [2.01, 11.12, 3.95], [8.27, 5.19, 13.94], [3.41, 6.91, 10.38], [4.53, 10.98, 11.07], [5.19, 13.5, 3.62], [10.37, 2.13, 12.05], [4.21, 5.29, 0.6], [9.28, 13.31, 4.93], [9.61, 9.98, 1.37], [0.69, 4.77, 3.03], [8.9, 6.38, 3.68], [6.68, 6.56, 7.44], [11.04, 13.77, 1.05], [7.88, 13.33, 12.67], [11.49, 8.08, 12.69], [7.8, 1.58, 8.9], [5.01, 1.21, 14.12], [5.87, 12.03, 7.47], [12.37, 11.27, 6.4], [12.38, 1.49, 5.39], [2.08, 9.49, 7.56], [3.54, 4.3, 7.49]]}}, "density": {"method": "The volume that VASP's r²SCAN+rVV10 gave after the learned potential's quench.", "known_error": "It was about 4% under the measured density in 32 chalcogenide glasses and films.", "g_per_cm3": 5.44}, "thermal_conductivity": {"method": "Calculated by the harmonic theory of Allen and Feldman, in r²SCAN+rVV10 without spin, by our plane-wave PAW DFT code. That relaxed the cell's atoms again at its volume, to 0.003 eV/Å, and found its force constants by perturbation theory, at 300 eV and Γ. They were interpolated to 4×4×4 wavevectors. The long-ranged forces of the Born charges are left out in this cell, where the filled and empty levels at that k-point, which may be a defect's, lie within 0.5 eV, and the levels there are smeared by 0.05 eV. A mode's diffusivity sums its couplings to the others by the heat flux, and we gave that sum's delta function a Gaussian's standard deviation of 0.39 meV, which is four spacings of the lower half of the modes. The modes have Bose–Einstein statistics, and the structure is frozen at every temperature. Anharmonicity, the long free paths of sound waves, any electrons' heat and a film's interfaces are left out.", "known_error": "It usually reads low, and it failed its check on changes. For about 35 chalcogenide glasses and films at room temperature, it gave a median of about 0.75 of the measured value, and 0.6 to 1.15 for eight in ten. Most bulk selenides read about 0.7, as did Ge₂Sb₂Te₅, the best-measured film, while one laboratory's films and two Te-rich glasses mostly read high. It followed the changes among bulk Ge–Ga–Se glasses, but among like tellurides it did worse than assuming none. Other temperatures are unchecked, and many such glasses soften or crystallise below 600 K.", "at_300_k_w_per_m_k": 0.159, "along_x_y_and_z_at_300_k_w_per_m_k": [0.161, 0.169, 0.148], "by_temperature_w_per_m_k": {"100 K": 0.146, "150 K": 0.154, "200 K": 0.157, "250 K": 0.158, "300 K": 0.159, "400 K": 0.16, "500 K": 0.161, "600 K": 0.161}}, "run_times": ["r²SCAN+rVV10 relaxation, perturbation theory and Allen–Feldman sums in our DFT code (97 atoms): 836 s on 16 vCPUs (AMD EPYC)."]}